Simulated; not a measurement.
{"formula": "Bi3Ga5O12", "space_group": "Ia-3d", "property": "point defect", "of": {"defect": "interstitial Ga"}, "method": {"name": "r²SCAN supercell at one k-point, searched from several starting structures in PBEsol, relaxed in VASP, given its energies by single points in our DFT code, corrected for its size, and set against HSE06's band edges", "program": "VASP 6.6.1 for the supercells' structures, with our DFT code for their energies, our DFT code for the band edges and the permittivity, and pydefect 0.10.1 for the correction", "known_error": "This sort of defect wasn't checked systematically, but donors' levels deeper than 0.1 eV were 0.4 eV from measured ones on average, and anion vacancies' 0.6 eV; formation energies were 0.5 eV off for Schottky and Frenkel pairs, nearly all in halides, and a like calculation of neutral oxygen vacancies was 0.8 eV off. All those tests but the oxygen vacancies' had VASP's energies for the supercells, and not our DFT code's. The cells weren't relaxed again in our DFT code, which would usually change the energies only slightly. A capture's relaxation and emission peak are more sensitive to that."}, "notes": ["Charges from +3 to +1 were calculated, in a supercell of 80 atoms whose images lie 10.9 Å apart. There, at one mean-value k-point, away from Γ, VASP relaxed eight defect structures with PBEsol, and then, with r²SCAN, the best at each charge that the defect held. A relaxation stops, often at its first step in the second functional, once it is predicted to gain under 4 meV more in the first or 8 meV in the second, and that gain is counted. One that runs out of steps may have up to 50 meV left. The size correction (after Kumagai and Oba) uses a static permittivity of 54.", "Each charge's spin was chosen at a k-point that splits degenerate levels, and in PBEsol unless another came close there, so a higher one may be the true one. Only its likeliest places were calculated, so a lower one may have been missed. Only the nearest neighbours are listed, so longer bonds may be left out. In such a compound of Bi, HSE06's gap may be too wide as well as too narrow, and the levels' depths err with it. The edges' error also passes into the formation energies of charged states, and of those with a shallow or localised carrier.", "The remaining notes are on the crystal's structure and ground state.", "With spin–orbit coupling a gap in r²SCAN is usually too narrow, so it needn't be nearer the real one than the gap without."], "caution": "Some of these results are doubtful; see the notes after them.", "structure": {"cell": {"a": 12.534}, "sites": [["Bi", "24c", 0.125, 0, 0.25], ["Ga", "16a", 0, 0, 0], ["Ga", "24d", 0.375, 0, 0.25], ["O", "96h", 0.0311, 0.0514, 0.6478]], "relaxed_in": "r²SCAN", "starting_structure": "a calculated one from the Alexandria database"}, "values": {"host_band_gap_eV": 4.41, "stable_charges": [3, 1], "further_charges_may_be_stable": true, "transition_levels": [{"charges": "+3/+1", "above_valence_band_eV": 2.96, "below_conduction_band_eV": 1.45}], "formation_energy_with_fermi_level_at_valence_band_top_eV": {"+3": -2.76, "+2": 0.53, "+1": 3.16}, "formation_energy_with_fermi_level_in_mid_gap_eV": 3.85, "growth_for_these_energies": {"favours_the_defect": "most", "chemical_potentials_from_elements_at_0_K_eV": {"Ga": -2.09}, "in_equilibrium_with": ["the phases into which the crystal would decompose, in its place", "elemental Bi", "solid Bi₂O₃ from the Materials Project", "solid Bi₂Ga₄O₉ from the Materials Project"]}, "opposite_growth": {"chemical_potentials_from_elements_at_0_K_eV": {"Ga": -3.65}, "in_equilibrium_with": ["the phases into which the crystal would decompose, in its place", "O₂ gas at 1000 K and 1 bar", "solid Bi₂O₃ from the Materials Project", "solid Bi₂Ga₄O₉ from the Materials Project"], "adds_to_formation_energy_eV": 1.56}, "capture_of_a_carrier": {"charge_before": 1, "captures": "hole", "zero_phonon_line_eV": 2.63, "relaxation_energy_eV": 1.08, "mean_phonon_energy_meV": 46, "huang_rhys_factor": null, "classical_barrier_to_nonradiative_capture_eV": 0.56, "emission_peak_if_radiative_eV": 1.56, "emission_width_at_300_K_eV": 0.62}}, "ground_state": {"method": "r²SCAN", "program": "our DFT code", "energy_above_hull_meV_per_atom": 25, "magnetic_order": "none"}, "notes_on_the_results": {"notes": ["Aligned by the mean electrostatic potential, HSE06's valence-band top lies 0.55 eV below r²SCAN's, and its conduction-band bottom 0.21 eV above r²SCAN's, whose gap is 3.65 eV with the supercell's settings. These values leave out spin–orbit coupling, which narrows the ground state's gap by 0.59 eV. Unless it is said below, a deep level stays put while those edges move, so its depth changes by that edge's shift.", "The formation energies and levels are from single points in our DFT code with r²SCAN, at the same k-point, on the structures that VASP relaxed: the perfect cell's and the defect's at charges of +3, +2 and +1. The elements' energies are our DFT code's too, as the chemical potentials are. The structures, the spins, the orbitals that decide which states count, the band masses and the relaxation that follows a capture are VASP's. So are r²SCAN's own gap and band edges above, and the energy by which the perfect crystal traps a carrier, which therefore compares only roughly with the energies here.", "The level (+3/+1) takes more than one electron at once (negative U), and there the charge +2 lies 0.33 eV higher. It isn't known whether the defect can turn negative.", "At a charge of +3, it has 4 O at 1.81 to 1.90 Å, and one Ga atom has moved 1.0 Å away from it. At a charge of +1, it has 4 O at 1.88 to 2.11 Å, and one Bi atom has moved 0.9 Å away from it.", "These energies put the crystal 25 meV per atom above its competing phases of other formulas, which is within the functional's error, so it is taken as level with them, which narrows the chemical potentials' range or fixes them. From its element at 0 K, whatever else that would form, it costs 2.09 eV less.", "At a charge of +1 the defect can capture a hole from the valence-band top, which frees 2.63 eV. The atoms then move, by 10.0 amu^½ Å in mass-weighted distance, and give 1.08 eV to phonons, so the emission peaks at 1.56 eV. Of that relaxation, 0.32 eV is the correction for the cell's size, mostly for the ions' polarisation beyond it. The motion and its forces are only those within the cell. By the forces that set off that motion, the phonons' mean energy is 46 meV, and so the Huang–Rhys factor is 23. That makes the band 0.52 eV wide at half its height in the cold, and 0.62 eV at 300 K. The two states' parabolas cross 0.56 eV up, which is the classical barrier to capture without light. Any error in HSE06's gap passes into these energies. This capture is at the level (+2/+1), 2.63 eV above the valence-band top and 1.78 eV below the conduction-band bottom. That isn't among the levels above, since the state at a charge of +2 misses being stable by 0.33 eV where it comes nearest. In that state, with one unpaired electron and 50% of the atoms' spin on one Bi and one Ga, it has 4 O at 1.88 to 2.03 Å, and one Ga atom has moved 0.8 Å away from it. Stiff modes rule the phonons' mean energy, and far softer ones the atoms' motion, so that Huang–Rhys factor can't be trusted. The hole is taken from its band's edge, though by this method it first traps itself in this crystal, by 0.39 eV, which would lower the zero-phonon line by as much. In our tests in GaN, this method's emission peaks were 0.15 to 0.9 eV too low.", "These further numbers aren't settled. With a calculated band mass of 2.3 free-electron masses, a hydrogen-like model would bind the electron at a charge of 0 by roughly 0.011 eV.", "No charge more negative than +1 was calculated. The defect may rearrange again to take more carriers, so which of those are stable isn't known.", "These numbers aren't settled, and are only for information. With the Fermi level at the valence-band top, the formation energy came out at 7.56 eV or less at a charge of 0. A bound isn't a run's energy, but that of the next charge with a weakly bound carrier added.", "O₂ is taken as no richer than at 1000 K and 1 bar, and all else is at 0 K. With the Fermi level less than 0.92 eV above the valence-band top its energy is below zero, so it would form until it had pushed the Fermi level back.", "The remaining notes are on the crystal's structure and ground state.", "The ground state's band edges weren't searched for again with spin–orbit coupling, so its gap with that may be too wide.", "Without spin–orbit coupling, a wide gap in r²SCAN of an oxide of Bi is typically within about 10% of the measured edge of absorption."]}, "run_times": {"this_property": ["Our DFT code, r²SCAN single point (80 atoms, 3×3×3 k-mesh): 11 s on 16 vCPUs (AMD EPYC).", "Our DFT code, HSE06 single point with band energies (80 atoms, 2×2×2 k-mesh, bands at 2 k-points): 6.7 min on 32 vCPUs (Intel Xeon).", "Our DFT code, r²SCAN single point with band energies (80 atoms, 3×3×3 k-mesh, bands at 4 k-points): 14 s on 16 vCPUs (AMD EPYC).", "Our DFT code, r²SCAN DFPT Γ-point phonons, permittivity and Born charges with their ground state (80 atoms, 3×3×3 k-mesh, further k-points of its own for the field's response): 8.0 min on 16 vCPUs (AMD EPYC).", "pydefect, finite-size charge corrections, 13 runs: 2 to 3 s each on 4 vCPUs, summing to 31 s.", "Our DFT code, r²SCAN single point, 4 runs (1 k-point): from 23 s (80 atoms) to 2.4 min (81 atoms, spin-polarised, charged cell) on 4 vCPUs (Intel Xeon), summing to 5.3 min.", "Its runs, timed or not, include those on the perfect crystal, and any on an element, but not those behind its hull of competing phases."]}}